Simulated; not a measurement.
{"material": "amorphous Si₈₈Zr₁₂ oxynitride with 78% N", "nominal_atomic_percent": {"N": 46.02, "O": 12.98, "Si": 36.08, "Zr": 4.92}, "how_its_cells_were_made": "The learned potential PET-MAD-S 1.6 cooled 6 melts of about 100 atoms (starting temperature 3700 to 4300 K) at 82 to 94 K/ps, with its pressure corrected to DFT's, to 45% of their starting temperature, and then to 300 K in a few ps. VASP, in r²SCAN+rVV10 without spin, then relaxed each glass's atoms and volume at 0 K. Springs kept the hot anions from pairing. So fast a quench leaves more disorder than a real glass has, and the composition may really crystallise or unmix.", "cell": "Number 6 of 6. One cell's values scatter about the glass's.", "atoms_in_the_cell": {"N": 46, "O": 13, "Si": 36, "Zr": 5}, "structure": {"method": "A learned potential's quench, last relaxed in r²SCAN+rVV10 by our DFT code.", "cubic_cell_side_angstrom": 10.466, "positions_angstrom": {"N": [[1.09, 4.01, 8.69], [10.43, 2.2, 4.45], [7.53, 7.48, 8.08], [10.46, 0.47, 2.4], [5.78, 8.64, 2.27], [6.13, 3.96, 3.6], [9.36, 2.19, 8.14], [3.24, 0.21, 9.42], [1.47, 4.47, 4.18], [7.56, 4.39, 1.1], [2.08, 0.47, 4.51], [0.6, 0.93, 9.95], [5.8, 1.57, 8.46], [6.07, 4.6, 9.37], [8.45, 2.01, 0.42], [3.48, 9.98, 2.27], [7.78, 6.38, 3.02], [2.62, 5.38, 6.59], [0.6, 8.89, 8.83], [8.24, 0.08, 9.33], [3.85, 3.49, 8.18], [1.91, 2.77, 6.25], [5.53, 0.95, 3.45], [10.05, 4.31, 6.33], [4.5, 6.33, 4.93], [9.57, 8.45, 3.27], [4.04, 1.08, 6.3], [3.17, 5.51, 9.6], [6.07, 7.26, 10.25], [2.41, 4.7, 1.75], [5.81, 0.34, 0.46], [4.93, 6.51, 7.82], [1.25, 9.18, 0.86], [1.89, 1.84, 1.91], [4.72, 2.89, 1.33], [3.53, 7.42, 1.16], [5.2, 3.45, 5.99], [1.13, 6.49, 0.14], [9.21, 7.37, 0.57], [0.38, 7.73, 5.76], [8.79, 4.94, 8.39], [2.02, 8.3, 3.46], [4.5, 9.24, 4.77], [9.06, 9.64, 6.8], [7.81, 2.5, 5.64], [1.37, 0.09, 7.18]], "O": [[3.65, 2.9, 3.48], [0.79, 6.49, 8.02], [8.09, 9.98, 1.66], [7.29, 8.05, 5.41], [10.2, 4.02, 1.84], [5.42, 6.0, 2.12], [0.18, 6.37, 2.94], [6.49, 0.1, 6.07], [7.36, 5.17, 5.77], [8.52, 0.32, 4.17], [8.28, 2.61, 2.97], [5.42, 9.27, 8.51], [2.83, 7.84, 6.67]], "Si": [[3.07, 3.07, 1.85], [0.2, 9.26, 7.16], [5.16, 0.27, 5.19], [9.45, 1.31, 9.58], [5.89, 7.72, 8.63], [0.31, 8.03, 10.37], [1.05, 0.5, 1.06], [5.24, 2.57, 2.97], [9.14, 10.02, 2.89], [6.68, 3.7, 5.26], [1.47, 5.61, 9.2], [4.58, 5.03, 8.74], [9.08, 7.13, 2.28], [8.61, 5.08, 6.73], [1.54, 6.82, 6.64], [7.56, 0.31, 0.37], [2.32, 1.04, 6.11], [1.68, 10.37, 8.92], [3.96, 6.68, 6.49], [0.65, 3.5, 5.27], [4.89, 0.18, 9.29], [1.05, 1.33, 3.41], [2.35, 3.83, 7.52], [3.05, 9.61, 3.94], [4.78, 2.35, 7.25], [0.5, 7.82, 4.02], [10.0, 3.73, 8.03], [8.74, 1.91, 4.37], [2.72, 6.03, 0.68], [5.25, 7.42, 1.23], [2.54, 8.64, 1.79], [8.76, 3.26, 1.59], [6.8, 5.14, 2.46], [7.98, 8.39, 6.77], [5.18, 10.24, 2.1], [0.91, 4.84, 2.65]], "Zr": [[3.65, 4.49, 4.8], [7.77, 0.92, 7.37], [5.91, 7.62, 4.08], [7.79, 6.07, 9.91], [6.24, 2.93, 10.33]]}}, "density": {"method": "The volume that VASP's r²SCAN+rVV10 gave after the learned potential's quench.", "known_error": "It was 4% from the measured density (root mean square) in 45 oxide glasses and dense films.", "g_per_cm3": 3.36}, "thermal_conductivity": {"method": "Calculated by the harmonic theory of Allen and Feldman, in r²SCAN+rVV10 without spin, by our plane-wave PAW DFT code. That relaxed the cell's atoms again at its volume, to 0.003 eV/Å, and found its force constants by perturbation theory, at 500 eV and Γ. They were interpolated to 4×4×4 wavevectors, with the long-ranged forces of the Born charges. A mode's diffusivity sums its couplings to the others by the heat flux, and we gave that sum's delta function a Gaussian's standard deviation of 1.7 meV, which is four spacings of the lower half of the modes. The modes have Bose–Einstein statistics, and the structure is frozen at every temperature. Anharmonicity, the long free paths of sound waves, any electrons' heat and a film's interfaces are left out.", "known_error": "It usually reads low, and it failed its check on films. For about 55 bulk oxide glasses at room temperature, it gave a median 0.8 of the measured value, and 0.65 to 1.1 for eight in ten. About a quarter of those were measured as diffusivities, which we multiplied by our own heat capacities. For 19 oxide and nitride films the median was 0.8 too, but that range was 0.5 to 1.6, and it predicted the changes between one laboratory's films no better than assuming none. In–Zn and In–Ga–Zn oxides read 0.45 to 0.75, and no oxide of Hf or Zr could be checked. Other temperatures are nearly unchecked, and the cold values can be much lower still, as Si₃N₄'s was at 100 K.", "cautions": ["Some of these results are doubtful; see the notes after them."], "at_300_k_w_per_m_k": 1.13, "along_x_y_and_z_at_300_k_w_per_m_k": [1.17, 1.1, 1.13], "by_temperature_w_per_m_k": {"100 K": 0.436, "150 K": 0.686, "200 K": 0.879, "250 K": 1.02, "300 K": 1.13, "400 K": 1.28, "500 K": 1.38, "600 K": 1.43}, "notes_on_the_results": {"cautions": ["In this cell, halving or doubling the Gaussian changes the value at 100 K by 11%."]}}, "dielectric_response": {"method": "Perturbation theory in r²SCAN+rVV10 by our DFT code, on a shifted 2×2×2 mesh, with the ions' part from the harmonic modes at Γ. One soft mode can dominate that part in a cell.", "known_error": "These weren't themselves checked against measurements. In 356 oxide cells both constants were a median 2% above those of a method in VASP, whose static constant erred by about 25% against measured oxides. That one was 1.6 to 1.8 times too high for five of nine films with much La or Zr, and only 0.4 to 0.6 of the four highest measured constants, those of Nb₂O₅, SrTa₂O₆, LaLuO₃ and a bismuth borate.", "electronic_dielectric_constant": 4.3, "static_dielectric_constant": 10.5, "mean_born_charges_e": {"N": -2.52, "O": -2.12, "Si": 3.33, "Zr": 4.71}}, "run_times": ["r²SCAN+rVV10 relaxation, perturbation theory with a field and Allen–Feldman sums in our DFT code (100 atoms): 319 s on 16 vCPUs (AMD EPYC)."]}